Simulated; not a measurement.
{"formula": "IrGa2Sn", "space_group": "Cmcm", "property": "electric field gradients and quadrupole couplings", "method": {"name": "r²SCAN", "program": "dft", "known_error": "These runs use's own PAW data, which differ from the ground state's."}, "notes": ["The gradients are for atoms at rest. Vzz is the tensor's principal value of largest size. A coupling is the size of eQVzz/h, for the isotope's tabulated quadrupole moment Q (Stone, IAEA, INDC(NDS)-0833, 2021).", "Spin–orbit coupling is left out, which can move the gradients at and beside Ir and Sn. In our tests it moved some heavy elements' by next to nothing, and Bi's in Bi₂Se₃ by over half.", "The remaining notes are on the crystal's structure and ground state.", "r²SCAN puts grey tin, the reference for Sn, about 0.1 eV per atom too far below white tin, the metal (against the real difference in Mehl et al., arXiv:2010.07168). So a metal's formation energy can be about 0.1 eV too high for each Sn atom, as our fit to measured intermetallics also finds, with a wide scatter. That changes its energy above the hull only where elemental Sn is a competing phase."], "caution": "Some of these results are doubtful; see the notes after them.", "structure": {"cell": {"a": 3.793, "b": 9.069, "c": 8.246}, "sites": [["Ir", "4c", 0, 0.2179, 0.25], ["Ga", "8f", 0, 0.3596, 0.5404], ["Sn", "4c", 0, 0.9287, 0.25]], "relaxed_in": "r²SCAN", "starting_structure": "a calculated one from the Alexandria database"}, "values": {"sites": {"Ir": {"Vzz_1e21_V_per_m2": 11.9, "asymmetry": 0.78, "Vzz_axis": "along a", "isotope": "191Ir", "quadrupole_coupling_size_MHz": 235, "highest_NQR_line_MHz": 129}, "Ga": {"Vzz_1e21_V_per_m2": -2.22, "asymmetry": 0.65, "isotope": "69Ga", "quadrupole_coupling_size_MHz": 9.18, "highest_NQR_line_MHz": 4.91}, "Sn": {"Vzz_1e21_V_per_m2": 32.0, "asymmetry": 0.67}}}, "ground_state": {"method": "r²SCAN", "program": "dft", "energy_above_hull_meV_per_atom": 115, "magnetic_order": "none"}, "notes_on_the_results": {"notes": ["By Löwdin's projections in the DFT code, Ir's d orbitals hold 8.14 electrons, and dxy + dx²−y² − (dxz + dyz)/2 − dz² is −0.05, with z along the axis of Vzz. These counts move charge from anions to cations, so they compare only between sites with like neighbours, and to about 0.03 electron. A positive imbalance makes Vzz more positive, but uneven p orbitals, which aren't counted, often outweigh it.", "The gradient at Ir is less sure than the known error says.", "At Ga and Sn, a coarser mesh of k-points may change the gradient by up to a quarter, or by 0.04 × 10²¹ V/m² where it is small."]}, "run_times": {"this_property": ["r²SCAN single point with electric field gradients (8 atoms, 3,072 k-points): 1.8 min on 4 vCPUs (Intel Xeon).", "r²SCAN single point with electric field gradients on a coarser k-mesh as a check (8 atoms, 1,512 k-points): 67 s on 4 vCPUs (Intel Xeon).", "r²SCAN single point (8 atoms, 640 k-points): 35 s on 4 vCPUs (AMD EPYC).", "Together these used 14 vCPU-minutes."]}}